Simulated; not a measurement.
{"formula": "SrZrF6", "space_group": "Cmme", "property": "point defect", "of": {"defect": "Cr on Zr's site"}, "method": {"name": "DD-RSH-CAM supercell at one k-point, with the atoms held where r²SCAN left them after a search in PBEsol, and corrected for its size", "program": "VASP 6.6.1, with our DFT code for the band gap and the permittivities, and pydefect 0.10.1 for the correction", "known_error": "Only four levels of V to Ni in semiconductors were checked, which were 0.5 eV from measured ones on average and up to 1.2."}, "notes": ["Charges from +2 to −2 were calculated, in a supercell of 96 atoms whose images lie 10.7 Å apart. There, at one mean-value k-point, away from Γ, VASP relaxed 36 defect structures with PBEsol, and then, with r²SCAN, the best at each charge that the defect held. A relaxation stops, often at its first step in the second functional, once it is predicted to gain under 4 meV more in the first or 8 meV in the second, and that gain is counted. One that runs out of steps may have up to 50 meV left. The size correction (after Kumagai and Oba) uses a static permittivity of 8.4 to 14.4 by axis.", "VASP then ran DD-RSH-CAM on five of the defect's structures and on the perfect cell, with the atoms held. Those are the states that were stable in r²SCAN or might become so, with any other spin that lay lowest in PBEsol but that neither of the two could hold, and the hybrid hasn't tested any other charge. The valence-band top is the perfect cell's highest level, moved by r²SCAN's step from its k-point to the true top, and the gap of 12.6 eV is DD-RSH-CAM's by our DFT code. DD-RSH-CAM's share of exact exchange falls from 100% at short range to 42% at long range, which is the inverse of the crystal's electronic permittivity, and is half way between at 0.3 Å. Where a band edge is made of d levels whose shell isn't full, DD-RSH-CAM's gap can be far too wide: by 1 to 3 eV in the monoxides from MnO to NiO (Liu et al., 2020, J. Phys.: Condens. Matter 32, 015502). In our tests it is 0.7 eV too wide in TiO₂, whose shell is empty, and in LiCoO₂, whose cobalt has no moment, it is 6.5 eV where HSE06 gives 4.2.", "Only the nearest neighbours are listed, so longer bonds may be left out.", "The remaining notes are on the crystal's structure and ground state.", "The gap of a halide in r²SCAN is typically 25 to 35% too narrow, by our tests."], "caution": "Some of these results are doubtful; see the notes after them.", "structure": {"cell": {"a": 7.55, "b": 10.946, "c": 5.332}, "sites": [["Sr", "4g", 0, 0.25, 0.4531], ["Zr", "4a", 0.25, 0, 0], ["F", "8m", 0, 0.0764, 0.1543], ["F", "16o", 0.1888, 0.1281, 0.7385]], "relaxed_in": "r²SCAN", "starting_structure": "a calculated one from the Materials Project"}, "values": {"host_band_gap_eV": 12.58, "stable_charges": [2, 1, 0, -1, -2], "transition_levels": [{"charges": "+2/+1", "above_valence_band_eV": 0.14, "below_conduction_band_eV": 12.44}, {"charges": "+1/0", "above_valence_band_eV": 2.34, "below_conduction_band_eV": 10.25}, {"charges": "0/-1", "above_valence_band_eV": 4.45, "below_conduction_band_eV": 8.14}, {"charges": "-1/-2", "above_valence_band_eV": 8.8, "below_conduction_band_eV": 3.78}]}, "ground_state": {"method": "r²SCAN", "program": "our DFT code", "energy_above_hull_meV_per_atom": 0, "magnetic_order": "none"}, "notes_on_the_results": {"notes": ["As the Fermi level rises through the gap, the defect's charge goes from +2 to +1, then 0, then −1, then −2. (+2/+1) lies 0.14 eV above the valence-band top and 12.44 eV below the conduction-band bottom. (+1/0) lies 2.34 eV above the valence-band top and 10.25 eV below the conduction-band bottom. (0/−1) lies 4.45 eV above the valence-band top and 8.14 eV below the conduction-band bottom. (−1/−2) lies 8.80 eV above the valence-band top and 3.78 eV below the conduction-band bottom.", "Counting from the valence-band top, the study from r²SCAN's energies, in HSE06's gap of 8.7 eV, has (+2/+1) at 1.03 eV; (+1/0) at 2.04 eV; (0/−1) at 3.80 eV; (−1/−2) at 6.75 eV. That puts (+2/+1) 7.69 eV, (+1/0) 6.68 eV, (0/−1) 4.92 eV and (−1/−2) 1.97 eV below HSE06's conduction-band bottom.", "At a charge of +2, it has 8 F at 1.74 to 2.05 Å, where Zr had 8 F at 2.03 to 2.22 Å. At a charge of +1, with one unpaired electron and 75% of the atoms' spin on one Cr, it has 7 F at 1.76 to 2.05 Å, where Zr had 8 F at 2.03 to 2.22 Å (of which 1 F is now 2.84 Å away), and lies 0.3 Å off the site. At a charge of 0, with two unpaired electrons and 94% of the atoms' spin on one Cr, it has 7 F at 1.82 to 2.11 Å, where Zr had 8 F at 2.03 to 2.22 Å (of which 1 F is now 2.84 Å away). At a charge of −1, with three unpaired electrons and 98% of the atoms' spin on one Cr, it has 6 F at 1.91 to 1.99 Å, where Zr had 8 F at 2.03 to 2.22 Å (of which 2 F are now 2.87 to 2.93 Å away), and lies 0.4 Å off the site. At a charge of −2, with four unpaired electrons and 99% of the atoms' spin on one Cr, it has 5 F at 2.03 to 2.45 Å, where Zr had 8 F at 2.03 to 2.22 Å (of which 3 F are now 2.49 to 2.54 Å away).", "At a charge of +2, DD-RSH-CAM leaves a force of 1.5 eV/Å, net of any in the perfect cell, on an atom, so that state might gain up to some tenths of an eV by relaxing.", "At a charge of 0 and −2 at least one starting structure didn't settle, or rearranged the whole cell, and is left out. Where Cr has a partly filled d or f shell, its levels are less sure, since its structures and spins come from semilocal functionals, and a hybrid too can misplace such a shell. That near the valence-band top, and at so high a charge, (+2/+1) may not lie in the gap at all, given the error of the correction for the cell's size.", "In the study in r²SCAN, the last hole at a charge of +2 is bound hardly more deeply, if at all, than one that traps itself in the perfect crystal, which gains 1.87 eV with its self-interaction avoided. So it may belong or pass to the host, and that charge may not be stable."]}, "run_times": {"this_property": ["Our DFT code, r²SCAN DFPT permittivity and Born charges with their ground state (16 atoms, 54 k-points, further k-points of its own for the field's response): 13 s on 16 vCPUs (AMD EPYC).", "Our DFT code, RPA@r²SCAN dielectric matrix at one q-point with its ground state (16 atoms, 2 k-points, 919 empty bands, 150 eV screening cutoff): 16 s on 16 vCPUs (AMD EPYC).", "Our DFT code, DD-RSH-CAM single point (16 atoms, 36 k-points): 27 s on 16 vCPUs (AMD EPYC).", "Our DFT code, DD-RSH-CAM's screened stand-in single point with band energies (16 atoms, 36 k-points, bands at 1 k-point): 27 s on 16 vCPUs (AMD EPYC).", "Our DFT code, r²SCAN single point (16 atoms, 54 k-points): 13 s on 4 vCPUs (Intel Xeon).", "Our DFT code, HSE06 single point with band energies (16 atoms, 36 k-points, bands at 1 k-point): 53 s on 16 vCPUs (Intel Xeon).", "Our DFT code, r²SCAN single point with band energies (16 atoms, 90 k-points, bands at 4 k-points): 15 s on 4 vCPUs (Intel Xeon).", "Our DFT code, r²SCAN DFPT Γ-point phonons, permittivity and Born charges with their ground state (16 atoms, 54 k-points, further k-points of its own for the field's response): 24 s on 16 vCPUs (AMD EPYC).", "pydefect, finite-size charge corrections, 28 runs: 2 to 4 s each on 4 vCPUs, summing to 68 s.", "Its runs, timed or not, include those on the perfect crystal, and the semilocal search for the defect's structures."]}}